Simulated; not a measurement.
{"formula": "TaNbAuZn", "space_group": "Cmm2", "property": "plasma frequency and Fermi velocity", "method": {"name": "r²SCAN", "program": "The DFT code and BoltzTraP2 26.3.1", "known_error": "In our tests on 28 metals, its plasma frequencies missed the measured ones by 13% in the median and were mostly too high, most of all in the magnets Fe and FeSn, at 1.7 and 2.6 times the measured."}, "notes": ["BoltzTraP2 interpolated the bands from 1352 irreducible k-points. The sums over the Fermi surface are at 300 K, without spin–orbit coupling. The plasma frequency is Drude's, unscreened. All electrons are taken to have one mean free path λ, which isn't calculated. Correlations that make electrons heavier are left out."], "structure": {"cell": {"a": 3.637, "b": 4.283, "c": 8.622}, "sites": [["Ta", "2a", 0, 0, 0], ["Nb", "2b", 0, 0.5, 0.2658], ["Au", "2a", 0, 0, 0.5244], ["Zn", "2b", 0, 0.5, 0.7584]], "relaxed_in": "r²SCAN", "starting_structure": "a calculated one from the Alexandria database"}, "values": {"plasma_frequency_eV": 5.14, "rms_fermi_velocity_1e5_m_per_s": 5.81, "resistivity_times_mean_free_path_1e-16_ohm_m2": 11.9, "lowest_plasma_frequency_eV": 4.31, "highest_plasma_frequency_eV": 5.53, "resistivity_times_mean_free_path_along_best_axis_1e-16_ohm_m2": 9.97, "resistivity_times_mean_free_path_along_worst_axis_1e-16_ohm_m2": 18.3}, "ground_state": {"method": "r²SCAN", "program": "dft", "energy_above_hull_meV_per_atom": 85, "magnetic_order": "none"}, "notes_on_the_results": {"notes": ["The plasma frequency is 5.53 eV along b, 5.49 along a and 4.31 along c, with a root mean square of 5.14. On their own k-mesh, these sums have 0.50 states per eV and atom at the Fermi level.", "The resistivity times λ is 9.97 × 10⁻¹⁶ Ω m² along a, 10.2 along b and 18.3 along c, with a harmonic mean of 11.9."]}, "run_times": {"this_property": ["r²SCAN single point with band energies, 4 runs (4 atoms, 726 k-points): from 14 s (bands at 320 k-points) to 31 s (bands at 543 k-points) on 4 vCPUs, summing to 1.7 min.", "r²SCAN single point with band energies (4 atoms, 726 k-points, bands at 1,352 k-points): 13 s on 16 vCPUs (Intel Xeon).", "BoltzTraP2, band interpolation and Boltzmann transport, 3 runs (4 atoms, 4 bands): from 11 s (226 irreducible k-points) to 16 s (1,352 irreducible k-points) on 4 vCPUs (AMD EPYC), summing to 40 s.", "Together these used 13 vCPU-minutes."]}}